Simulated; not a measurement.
{"formula": "TlMnPuS3", "space_group": "P2_1/m", "property": "magnetic ground state among collinear orders", "method": {"name": "r²SCAN+rVV10", "program": "dft", "known_error": "On compounds of Ce, Yb and the actinides in our tests, it told rightly whether a magnet has a net moment or is an antiferromagnet in 29 of 41, and gave moments to 30 of 43 that have no magnetic order."}, "notes": ["The moments are spins alone, and a site's is that within a sphere whose radius is about 0.4 of its atom's shortest bond.", "A label such as S1 counts that element's sites, in the structure's order.", "The values with spin–orbit coupling rest on a further run, with no atom moved and the spins started along c. All the others leave it out. A small change in an actinide's spin doesn't show that the coupling matters little.", "A partly filled 5f shell has several states in r²SCAN, and a calculation can end in one that is up to 0.1 eV per atom above the lowest, with another gap and another ranking of the magnetic orders.", "The moments on plutonium are the spins alone, without the orbital moment, which opposes the spin and is usually as large or larger. The real moments on plutonium, and their order, may be quite different, or they may vanish. With five 5f electrons plutonium's real moment is about 1 μB at most, and with six it is zero, so a larger spin here doesn't mean a larger real moment.", "The fillings of the 5f orbitals in these states weren't compared, so some of the difference between them may not be a coupling of the spins.", "r²SCAN puts the filled 5f levels of plutonium too high and the empty ones too low, so the real gap may be much wider than r²SCAN's."], "caution": "Some of these results are doubtful; see the notes after them.", "values": {"magnetic_order": "antiferromagnetic", "kind_of_order_is_decided_in_this_method": true, "net_moment_μB_per_formula_unit": 0.0, "site_moments_μB": {"Mn": [3.95, -3.95], "Pu": [4.65, -4.65], "S1": [0.07, -0.07], "S2": [0.08, -0.08], "S3": [0.03, -0.03]}, "with_spin_orbit": {"sizes_of_spin_moments_μB": {"Mn": 3.94, "Pu": 4.46}}, "without_it_on_the_same_k_points": {"sizes_of_spin_moments_μB": {"Mn": 3.95, "Pu": 4.65}}, "list_of_orders": [{"order": "the ground state's order (spins opposed in all of the Mn–Mn pairs at 3.05 Å, all of the Mn–Pu pairs at 3.47 Å, none of the Pu–Pu pairs at 4.05 Å, none of the Mn–Pu pairs at 4.98 Å and none at 6.64 Å)", "energy_meV_per_magnetic_atom": -132}, {"order": "spins opposed in all of the Mn–Mn pairs at 3.05 Å, all of the Mn–Pu pairs at 3.47 Å, none of the Pu–Pu pairs at 4.05 Å, none of the Mn–Pu pairs at 4.98 Å and all at 6.64 Å", "energy_meV_per_magnetic_atom": -132}, {"order": "spins opposed in all of the Mn–Mn pairs at 3.05 Å, all of the Mn–Pu pairs at 3.47 Å, all of the Pu–Pu pairs at 4.05 Å, none of the Mn–Pu pairs at 4.98 Å and none at 6.64 Å", "energy_meV_per_magnetic_atom": -126}, {"order": "Mn opposed to Pu (spins opposed in none of the Mn–Mn pairs at 3.05 Å, all of the Mn–Pu pairs at 3.47 Å, none of the Pu–Pu pairs at 4.05 Å, all of the Mn–Pu pairs at 4.98 Å and all at 6.64 Å)", "energy_meV_per_magnetic_atom": -37}, {"order": "parallel spins", "energy_meV_per_magnetic_atom": 0}]}, "structure": {"cell": {"a": 8.648, "b": 4.106, "c": 9.176, "beta": 103.83}, "sites": [["Tl", "2e", 0.1971, 0.25, 0.2166], ["Mn", "2e", 0.0778, 0.25, 0.6012], ["Pu", "2e", 0.6678, 0.25, 0.1487], ["S", "2e", 0.1185, 0.25, 0.8649], ["S", "2e", 0.5468, 0.25, 0.8429], ["S", "2e", 0.8074, 0.25, 0.466]], "relaxed_in": "r²SCAN+rVV10", "starting_structure": "a calculated one from the Alexandria database"}, "ground_state": {"method": "r²SCAN+rVV10", "program": "dft", "energy_above_hull_meV_per_atom": 41}, "notes_on_the_results": {"notes": ["By their coarse meshes of k-points, the list's energies can be several meV off.", "Spins are opposed in all of the Mn–Mn pairs at 2.88 Å and in all of the Mn–Pu pairs at 3.45 Å.", "This is the lowest state found from 26 collinear starts. The list's distances and energies, per Mn or Pu atom, are from rougher runs with fewer k-points, on the structure relaxed from parallel spins. With the two compared states relaxed and with the full k-points, this state lies 159 meV per Mn or Pu atom below parallel spins. The list leaves out further states, from −125 up."]}}